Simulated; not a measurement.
{"formula": "Cs5Nb2S4Br9", "space_group": "Immm", "property": "lattice thermal conductivity", "of": {"temperature_K": 300}, "method": {"name": "the phonons' Boltzmann equation with three-phonon, four-phonon and isotope scattering, and wave-like tunnelling between branches, on forces from r²SCAN+rVV10", "program": "The DFT code, phono3py 4.13 and FourPhonon 1.3, with our own scripts for the force constants", "known_error": "In our test of r²SCAN near 300 K on 44 crystals that are bonded in three dimensions, it lay typically 13% above single crystals' measured values and 50% above polycrystals', and one in ten was off by a factor of 2."}, "notes": ["The crystal is taken as perfectly ordered, and any mixing of its elements on one kind of site, as in a solid solution, would usually lower the conductivity, and greatly if their masses differ widely.", "The conductivity is a mean over directions, for the perfect lattice as it is at 0 K, whether or not that survives to this temperature.", "The force constants were fitted to the forces in 70 randomly displaced supercells, with Born charges found by perturbation theory with r²SCAN.", "The strongest bonds set the cubic forces' share, which says little of a loosely held atom.", "The carriers' medians are weighted by the heat that each mode carries, and that of the free path needn't be the product of the other two. These medians follow whichever modes still carry the heat, so more scattering can raise them.", "Branches are counted from the lowest at each wavevector.", "The phonons' mesh has 270 wavevectors, and a listed mode's share of the heat is that of all its equivalent wavevectors together. The modes nearest Γ also stand for the longer waves that the mesh misses, so their shares, and those of the lowest frequencies, depend on the mesh.", "Tunnelling between branches is in the conductivity, and is left out of the shares of the heat and of the medians.", "An element's sites are numbered in the order in which the structure lists them.", "Wavevectors q are in the reciprocal axes of the conventional cell.", "The remaining notes are on the crystal's structure and ground state.", "The gap in r²SCAN+rVV10 is typically 20 to 30% too narrow, by our tests."], "caution": "Some of these results are doubtful; see the notes after them.", "structure": {"cell": {"a": 7.421, "b": 10.999, "c": 16.465}, "sites": [["Cs", "2a", 0, 0, 0], ["Cs", "8l", 0, 0.2754, 0.3409], ["Nb", "4j", 0.5, 0, 0.4122], ["S", "8n", 0.2389, 0.4085, 0], ["Br", "2b", 0, 0.5, 0.5], ["Br", "8l", 0, 0.2525, 0.1282], ["Br", "8m", 0.2547, 0, 0.2914]], "relaxed_in": "r²SCAN+rVV10", "starting_structure": "a calculated one from the Materials Project"}, "values": {"conductivity_W_per_m_K": 0.5, "conductivity_by_axis_W_per_m_K": {"a": 0.61, "b": 0.45, "c": 0.44}, "isotopically_pure_conductivity_W_per_m_K": 0.5, "conductivity_in_100_nm_grains_W_per_m_K": 0.44, "conductivity_by_axis_within_one_100_nm_grain_W_per_m_K": {"a": 0.53, "b": 0.4, "c": 0.39}, "frequency_below_which_heat_is_carried_in_100_nm_grains_cm-1": {"50%": 24, "90%": 59}, "percent_of_heat_by_the_lowest_three_branches_in_100_nm_grains": 62, "lattice_thermal_diffusivity_mm2_per_s": 0.43, "isochoric_heat_capacity_MJ_per_m3_K": 1.17, "heat_carriers": {"median_free_path_nm": 9.9, "median_speed_km_per_s": 1.2, "median_lifetime_ps": 7.6, "percent_of_heat_capacity_that_carries_half_the_heat": 1.3}, "frequency_below_which_heat_is_carried_cm-1": {"50%": 22, "90%": 54}, "percent_of_heat_by_frequency_cm-1": {"0 to 10": 8, "10 to 20": 39, "20 to 30": 21, "30 to 40": 15, "40 to 50": 4, "50 to 60": 3, "60 to 70": 2, "70 to 80": 2, "over 80": 4}, "percent_of_heat_by_branch": {"1": 23, "2": 22, "3": 21, "4": 8, "5": 5, "6": 5, "7 to 60": 16}, "modes_that_carry_the_most_heat": [{"branch": 3, "at": "q = (0, 0, 1/3)", "equivalent_wavevectors": 2, "frequency_cm-1": 17, "speed_km_per_s": 2.3, "lifetime_ps": 22, "percent_of_heat": 2.8}, {"branch": 2, "at": "q = (1/9, 1/5, 1/3)", "equivalent_wavevectors": 8, "frequency_cm-1": 15, "speed_km_per_s": 1.9, "lifetime_ps": 12, "percent_of_heat": 2.8}, {"branch": 3, "at": "q = (1/9, 0, 1/3)", "equivalent_wavevectors": 4, "frequency_cm-1": 18, "speed_km_per_s": 2.0, "lifetime_ps": 17, "percent_of_heat": 2.5}, {"branch": 3, "at": "q = (0, 1/5, 0)", "equivalent_wavevectors": 2, "frequency_cm-1": 16, "speed_km_per_s": 2.4, "lifetime_ps": 21, "percent_of_heat": 2.5}, {"branch": 3, "at": "q = (1/9, 0, 0)", "equivalent_wavevectors": 2, "frequency_cm-1": 13, "speed_km_per_s": 2.6, "lifetime_ps": 20, "percent_of_heat": 2.2}, {"branch": 2, "at": "q = (1/9, 0, 1/3)", "equivalent_wavevectors": 4, "frequency_cm-1": 13, "speed_km_per_s": 1.8, "lifetime_ps": 17, "percent_of_heat": 2.0}, {"branch": 3, "at": "q = (1/9, 1/5, 0)", "equivalent_wavevectors": 4, "frequency_cm-1": 18, "speed_km_per_s": 2.1, "lifetime_ps": 12, "percent_of_heat": 1.9}, {"branch": 1, "at": "q = (1/9, 0, 0)", "equivalent_wavevectors": 2, "frequency_cm-1": 5, "speed_km_per_s": 0.99, "lifetime_ps": 120, "percent_of_heat": 1.9}], "heat_capacity_weighted_anharmonic_linewidth_percent_of_frequency": 4.0, "cubic_forces_at_classical_thermal_displacements_percent_of_harmonic": 20, "four_phonon_percent_of_heat_carrying_phonons_scattering": 12, "tunnelling_percent_of_conductivity": 20}, "ground_state": {"method": "r²SCAN+rVV10", "program": "dft", "energy_above_hull_meV_per_atom": 0, "magnetic_order": "none"}, "notes_on_the_results": {"notes": ["The conductivity would be 50% higher without four-phonon scattering, and unchanged in the relaxation-time approximation. The rise without four-phonon scattering is more than those collisions' share suggests, partly since it rests on modes with little other scattering, which are sampled coarsely.", "Our own correction for the longest sound waves, which phono3py's mesh samples poorly, gives 10% of the conductivity.", "The grains' walls are taken to scatter every phonon. The conductivity in grains includes 0.10 W/(m K) of tunnelling, which was calculated again with the walls' scattering added to the modes' widths. The values by axis within one grain include tunnelling.", "Tunnelling isn't calculated again for the mean values without four-phonon scattering and with one isotope of each element, but is held at 0.10 W/(m K).", "By the fitted force constants, the lowest optical mode at Γ is 22 cm⁻¹, moving the atoms mostly along a, with 58% of its kinetic energy on Cs (57% on Cs1) and 37% on Br (29% on Br1); and the lowest mode of the waves that double the cell, at q = (0, 1/2, 1/2), is 18 cm⁻¹, moving the atoms mostly along a, with 45% of its kinetic energy on Br (25% on Br2 and 20% on Br3), 30% on Cs (30% on Cs2), 15% on Nb and 11% on S. Under 40 cm⁻¹ the fit can be off by tens of cm⁻¹, and can hide a weak instability. A mode can be low because its atoms are heavy, so these shares needn't show which atom is held most loosely.", "A separate calculation of its harmonic spectrum, by frozen waves, found no imaginary mode at its own wavevectors."]}, "run_times": {"this_property": ["Drawing of randomly displaced supercells: 1 s on 4 vCPUs (Intel Xeon).", "r²SCAN+rVV10 single point, 74 runs: from 13 s (60 atoms, 4 k-points) to 53 s (100 atoms, 2×2×2 k-mesh) on 16 vCPUs, summing to 30 min.", "r²SCAN DFPT permittivity and Born charges with their ground state (20 atoms, 24 k-points, further k-points of its own for the field's response): 22 s on 16 vCPUs (AMD EPYC).", "phono3py and FourPhonon, phonon Boltzmann transport with three-phonon scattering and randomly sampled four-phonon processes, after a fit of force constants to given forces (20 atoms, 270 three-phonon q-points): 5.3 min on 16 vCPUs (AMD EPYC).", "Together these used 9.5 vCPU-hours."]}}